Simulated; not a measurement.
{"material": "amorphous B₅₅C₃₃N₁₂ at 3.109 g/cm³", "family": "covalent amorphous films", "design": {"base": "B", "second": "C", "second_percent": 33, "third": "N", "third_percent": 12, "fourth": null, "fourth_percent": 0, "packing": 103}, "nominal_atomic_percent": {"B": 55.0, "C": 33.0, "N": 12.0}, "method": "One cell of this glass, which learned potentials quenched from the melt and DFT then relaxed. One cell's values scatter about the glass's. Springs hindered gas molecules from forming while it was hot, and where there is Si they also hinder any O from bonding to C or H. The density is an input. So fast a quench leaves far more dangling bonds than a real film has, and the composition may really crystallise or unmix. VASP then calculated the cells in r²SCAN+rVV10 at one k-point, without spin. A cell counts as relaxed if no force is over 0.15 eV/Å. A learned potential proposes how the ions follow a strain or a field, and directions in which it slides are pinned. That can leave one cell's modulus a fifth too high. The moduli are Voigt's averages, an upper bound. Neighbours are counted within 0.4 Å of the sum of their covalent radii but not across four-membered rings, and their means are over the atoms other than hydrogen. The mean bond length averages each kind of bond's median, and leaves out bonds to hydrogen. The formation energy is from the elements' crystals and molecules, whose runs had their own cutoff and k-meshes, with no correction. The electrons' responses are plain r²SCAN's. The spectrum is of independent electrons on a finer mesh, with the empty bands raised by HSE06's shift. The index is at 633 nm, from ε∞ in a finite field, with that spectrum's dispersion. A defect's absorption can pull a cell's index below √ε∞.", "check_against_measurements": {"summary": "Against measurements on deposited films, at their measured densities, this method's mean error, and its root-mean-square error in a change, were: Young's modulus 15% high and 31% (9 cases, and 4 with no value); index 31% high and 76% (10 cases, and 7 with no value); dielectric constant κ 4% low and 23% (13 cases, and 1 with no value). Over amorphous materials of all sorts, they were 1% high and 2% for 50 bond lengths, and 1% high and 13% for 53 coordination numbers. The index did no better than predicting no change. No formation energy or thermal conductivity was compared.", "properties": {"Young's modulus": {"bar": "missed, with an error in a change of 31%, against a bar of 22% and 143% for predicting no change", "least_change_taken_as_resolved": "37%"}, "dielectric constant κ": {"bar": "missed, with an error in a change of 23%, against a bar of 15% and 40% for predicting no change", "least_change_taken_as_resolved": "27%"}, "mean bond length": {"bar": "missed, with an error in a change of 2.7% among films, against a bar of 2% and 22% for predicting no change", "least_change_taken_as_resolved": "4%"}, "mean coordination number": {"bar": "missed, with an error in a change of 13% (15% among films), against a bar of 10% and 69% for predicting no change", "least_change_taken_as_resolved": "17%"}}, "failed": {"refractive index": "an error in a change of 76%, against a bar of 3.5% and 18% for predicting no change"}}, "atoms_in_the_cell": {"B": 54, "C": 32, "N": 12}, "density_g_per_cm3": 3.109, "youngs_modulus_gpa": 595.957, "mean_coordination": 4.531, "mean_bond_length_angstrom": 1.613, "formation_energy_ev_per_atom": 0.146, "pressure_gpa": 26.978, "bulk_modulus_gpa": 360.071, "shear_modulus_gpa": 243.417, "failures": [], "structure_from_the_learned_potential": {"cubic_cell_side_angstrom": 8.466, "positions_angstrom": {"B": [[1.803, 0.72, 5.941], [2.668, 1.738, 4.911], [8.32, 6.372, 1.628], [0.273, 5.391, 0.042], [7.305, 7.904, 2.036], [8.176, 0.145, 4.387], [3.737, 1.026, 1.703], [1.86, 7.789, 1.233], [0.768, 3.895, 5.83], [0.418, 5.285, 2.788], [8.359, 2.858, 8.064], [4.743, 2.651, 5.385], [5.68, 0.068, 3.875], [6.225, 6.509, 5.893], [2.088, 2.511, 7.136], [2.563, 4.269, 5.637], [5.257, 4.618, 3.28], [1.04, 2.776, 3.127], [4.17, 3.817, 2.085], [1.396, 8.049, 7.215], [1.564, 5.862, 3.89], [5.13, 1.519, 2.969], [3.33, 7.016, 6.028], [0.978, 7.399, 2.694], [5.816, 1.504, 0.282], [3.477, 7.717, 3.554], [6.409, 5.784, 0.394], [3.998, 2.868, 8.374], [6.871, 4.499, 6.895], [6.2, 3.12, 4.274], [5.629, 8.082, 6.298], [8.375, 2.05, 1.907], [1.291, 1.204, 2.645], [6.472, 1.647, 1.888], [6.792, 6.656, 4.168], [7.049, 3.176, 2.036], [1.96, 4.261, 3.004], [8.06, 0.302, 0.18], [0.438, 1.812, 5.679], [7.474, 6.901, 6.913], [0.122, 3.796, 1.958], [4.042, 5.331, 4.232], [5.182, 4.263, 4.939], [2.0, 4.308, 0.474], [3.697, 7.253, 8.207], [3.224, 5.993, 1.817], [1.781, 1.606, 0.33], [2.279, 0.084, 4.488], [5.971, 2.122, 6.884], [5.419, 7.566, 1.509], [7.397, 4.417, 3.13], [1.469, 5.373, 6.362], [4.476, 5.226, 7.19], [2.612, 2.307, 3.388]], "C": [[5.59, 5.088, 6.174], [1.861, 7.58, 5.708], [6.695, 6.37, 1.792], [5.401, 7.325, 4.85], [6.409, 5.644, 3.039], [5.663, 1.626, 4.593], [3.784, 0.886, 7.449], [4.895, 3.857, 0.713], [7.843, 4.65, 5.663], [4.328, 2.281, 6.893], [6.569, 0.347, 0.908], [7.603, 3.718, 4.535], [6.418, 0.993, 5.935], [4.619, 8.407, 2.658], [4.993, 5.325, 0.174], [7.886, 0.607, 5.86], [7.861, 6.158, 5.406], [0.289, 7.768, 1.3], [4.263, 7.991, 6.981], [2.424, 6.896, 2.709], [0.964, 6.441, 5.305], [6.827, 3.042, 7.83], [3.016, 5.465, 6.724], [1.865, 5.675, 7.957], [3.201, 2.823, 5.903], [6.2, 3.166, 0.754], [8.253, 8.219, 7.156], [2.157, 7.158, 8.287], [0.364, 2.876, 4.529], [2.291, 0.975, 7.399], [4.318, 1.36, 0.309], [4.341, 6.474, 0.901]], "N": [[2.669, 4.83, 4.234], [4.116, 6.763, 4.66], [0.45, 4.034, 0.534], [2.508, 3.03, 8.449], [0.269, 1.684, 0.467], [7.121, 8.141, 3.523], [0.99, 0.116, 3.658], [2.796, 4.57, 1.81], [0.693, 2.794, 6.826], [7.443, 5.672, 7.856], [3.879, 2.366, 2.616], [2.246, 0.769, 1.52]]}}, "structure_relaxed_by_dft": {"cubic_cell_side_angstrom": 8.466, "positions_angstrom": {"B": [[1.804, 0.708, 5.941], [2.531, 1.785, 4.914], [8.204, 6.465, 1.802], [0.349, 5.317, 8.219], [7.204, 7.923, 2.041], [8.181, 0.14, 4.388], [3.753, 1.027, 1.696], [1.893, 7.759, 1.267], [0.775, 3.899, 5.782], [0.341, 5.319, 2.883], [8.346, 2.839, 8.029], [4.698, 2.57, 5.345], [5.668, 0.078, 3.895], [6.211, 6.507, 5.894], [2.074, 2.488, 7.132], [2.602, 4.288, 5.626], [5.296, 4.565, 3.255], [1.034, 2.802, 3.105], [4.177, 3.79, 2.092], [1.402, 8.032, 7.222], [1.595, 5.884, 3.875], [5.149, 1.506, 2.962], [3.333, 7.015, 6.01], [1.002, 7.353, 2.743], [5.807, 1.492, 0.359], [3.479, 7.747, 3.559], [6.439, 5.757, 0.42], [3.984, 2.844, 8.359], [6.887, 4.508, 6.918], [6.183, 3.025, 4.451], [5.669, 8.048, 6.363], [8.375, 2.067, 1.898], [1.269, 1.222, 2.63], [6.491, 1.668, 1.914], [6.797, 6.7, 4.209], [7.049, 3.207, 1.981], [1.988, 4.228, 3.025], [8.081, 0.305, 0.183], [0.47, 1.828, 5.642], [7.444, 6.956, 6.902], [0.098, 3.922, 1.948], [4.089, 5.359, 4.161], [5.183, 4.252, 4.997], [2.037, 4.305, 0.483], [3.701, 7.246, 8.224], [3.258, 5.966, 1.825], [1.784, 1.584, 0.324], [2.32, 0.121, 4.461], [5.973, 2.146, 6.856], [5.409, 7.556, 1.529], [7.226, 4.349, 3.164], [1.477, 5.38, 6.31], [4.498, 5.208, 7.208], [2.59, 2.266, 3.378]], "C": [[5.604, 5.089, 6.189], [1.886, 7.59, 5.693], [6.65, 6.376, 1.823], [5.416, 7.353, 4.875], [6.402, 5.688, 3.101], [5.663, 1.567, 4.633], [3.788, 0.869, 7.43], [4.87, 3.844, 0.707], [7.846, 4.686, 5.681], [4.278, 2.282, 6.86], [6.583, 0.348, 0.933], [7.543, 3.74, 4.586], [6.435, 1.01, 5.946], [4.629, 8.4, 2.65], [5.015, 5.309, 0.186], [7.907, 0.617, 5.853], [7.874, 6.205, 5.407], [0.317, 7.651, 1.213], [4.258, 7.97, 6.993], [2.468, 6.895, 2.693], [0.98, 6.451, 5.28], [6.82, 3.038, 7.807], [3.043, 5.471, 6.729], [1.944, 5.646, 7.929], [3.196, 2.835, 5.849], [6.181, 3.131, 0.732], [8.272, 8.235, 7.162], [2.146, 7.141, 8.286], [0.383, 2.899, 4.514], [2.284, 0.961, 7.403], [4.323, 1.358, 0.286], [4.356, 6.474, 0.906]], "N": [[2.713, 4.841, 4.211], [4.13, 6.766, 4.644], [0.46, 4.121, 0.523], [2.493, 3.018, 8.443], [0.272, 1.694, 0.461], [7.113, 8.17, 3.517], [0.986, 0.112, 3.637], [2.786, 4.562, 1.806], [0.691, 2.81, 6.8], [7.468, 5.721, 7.859], [3.887, 2.343, 2.644], [2.247, 0.762, 1.515]]}}, "run_times": ["melt and quenches on learned NEPs in LAMMPS, and an anneal on PET-MAD-S 1.6, 6 runs (98 to 102 atoms): 6,152 to 7,848 s each on 4 vCPUs (AMD EPYC).", "r²SCAN+rVV10 relaxation in VASP, 6 runs (98 to 102 atoms): 360 to 1,464 s each on 16 vCPUs (AMD EPYC, Intel Xeon).", "r²SCAN response to a field in VASP, 4 runs (98 to 102 atoms): 312 to 875 s each on 16 vCPUs (AMD EPYC, Intel Xeon).", "r²SCAN+rVV10 force constants in VASP, 3 runs (98 to 102 atoms): 345 to 919 s each on 16 vCPUs (Intel Xeon).", "r²SCAN+rVV10 elastic constants in VASP, 6 runs (98 to 102 atoms): 492 to 1,075 s each on 16 vCPUs (AMD EPYC, Intel Xeon).", "HSE06 levels in VASP, 4 runs (98 to 102 atoms): 47 to 68 s each on 16 vCPUs (AMD EPYC).", "r²SCAN optical spectrum in VASP, 4 runs (98 to 102 atoms): 104 to 230 s each on 16 vCPUs (AMD EPYC, Intel Xeon).", "r²SCAN+rVV10 force constants in VASP, with no result: 274 s on 16 vCPUs (Intel Xeon)."]}